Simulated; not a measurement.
{"title": "Te in place of Si, by its depth in H-covered Si(001)-2×1, strained by +3.0% in its plane", "sort": "surface segregation", "process": "epitaxy on Si from the vapour, or its doping, pretreatment or contamination", "equation": "Te (deep) + Si (shallow) → Te (shallow) + Si (deep)", "surface": "H-covered Si(001)-2×1, strained by +3.0% in its plane: rows of dimers, eight to a cell. Each dangling bond bears H.", "series": [{"series": "surface segregation, as the dopant changes (crystal: Si; face: (001)-2×1; cover: H; strain: strained by +3.0% in its plane)", "what_changes": "the dopant", "here": "Te"}, {"series": "surface segregation, as the strain changes (dopant: Te; crystal: Si; face: (001)-2×1; cover: H)", "what_changes": "the strain", "here": "strained by +3.0% in its plane"}, {"series": "surface segregation, as the cover changes (dopant: Te; crystal: Si; face: (001)-2×1; strain: strained by +3.0% in its plane)", "what_changes": "the cover", "here": "H"}], "method": {"slab": "The slab has 14 atomic layers, and was built, before its strain, at the bulk's r²SCAN+rVV10 lattice constants. Its lowest two layers are held, as is the underside's ending of H. The top's reconstruction and cover were chosen, and weren't tested against others. The dopant was relaxed from the lattice's sites, and from those with four neighbours in the lattice also with one bond stretched. No other form, such as an interstitial, was searched for. For this record DFT relaxed all but the 64 held atoms of the slab's 272 (Si₂₂₃H₄₈Te), in a periodic cell of 15.84 by 15.84 Å at 90° (2.51 nm²) that is 32.5 Å high.", "dft": "Plane-wave PAW DFT in our DFT code, with a cutoff of 510 eV (around which the plane waves fade out), the single k-point (0.25, 0.25), Gaussian smearing of 0.02 eV and a dipole correction. Each gas is one molecule in a box, at the same cutoff. Structures were converged on r²SCAN+rVV10's own forces, to 0.03 eV/Å unless a doubt says otherwise, by our optimiser, in which a learned potential only chooses the next point. Each energy is then a single point with a search for lower electronic states, magnetic ones included. The values in HSE06-D3(BJ), rev-vdW-DF2 and RPBE are such single points on r²SCAN+rVV10's structures, and not those methods' own minima or saddles. RPBE has no dispersion term, so can put a state that dispersion binds, as it does a large adsorbed molecule, far too high.", "search": "Each slab was relaxed by DFT from the built lattice, with no search for rebuilt forms, so a lower form may exist."}, "known_errors": ["This sort of step missed our check against measurements. Against 6 measured segregation enthalpies on Si(001) and Ge(001), r²SCAN+rVV10 was off by 0.29 eV on average (53% of their mean size), and too low in 4. On the same structures the error was 0.30 eV (53%) in HSE06-D3(BJ), 0.26 eV (47%) in rev-vdW-DF2, 0.28 eV (51%) in RPBE. Of 9 differences over 0.3 eV between those cases, r²SCAN+rVV10 had the right sign in 8, and was off by 0.39 eV (72%) on average. The references are all one laboratory's, from growth that may not have reached equilibrium, and no compound was checked.", "On our structures, mostly of non-metals, VASP's single points repeated 133 of r²SCAN+rVV10's barriers to 0.008 eV on average (1% of their mean size), and 159 reaction energies to 0.012 eV (1%). A finer k-mesh moved such values by under 0.01 eV on average (under 1%), and by 0.17 eV at most.", "Segregation energies can depend more on the k-mesh than that average, where the dopant gives a carrier. A dopant can also give its carrier to the surface's own states, and its energy then needn't have levelled off by the deep reference's layer.", "Energies are electronic ones, extrapolated to no smearing, with no zero-point, thermal or entropy terms and no spin–orbit coupling. They hold for this slab and coverage, and the slab's size wasn't varied for this case."], "values": [{"quantity": "segregation energy to the top atomic layer", "definition": "The neutral slab's energy with the Te atom there, less that with it in the ninth atomic layer, so it's negative where the shallower site is favoured. There is one Te atom to 251 Å² of the face, so neither state is the dilute bulk's. In a covered site the Te atom starts bonded to that site's H.", "eV": {"r²SCAN+rVV10": 0.68, "HSE06-D3(BJ)": 0.63, "rev-vdW-DF2": 0.66, "RPBE": 0.65}, "agreement": "The slab's 3 methods with dispersion agree on the sign, and span 0.05 eV, or 7% of r²SCAN+rVV10's value. RPBE, without dispersion, has the same sign as r²SCAN+rVV10."}, {"quantity": "segregation energy to the second atomic layer", "definition": "As for the value before, at this site.", "eV": {"r²SCAN+rVV10": -0.35, "HSE06-D3(BJ)": -0.28, "rev-vdW-DF2": -0.35, "RPBE": -0.46}, "agreement": "The slab's 3 methods with dispersion agree on the sign, and span 0.07 eV, or 20% of r²SCAN+rVV10's value. RPBE, without dispersion, has the same sign as r²SCAN+rVV10."}, {"quantity": "segregation energy to the third atomic layer (between the dimer rows)", "definition": "As for the value before, at this site.", "eV": {"r²SCAN+rVV10": -0.08, "HSE06-D3(BJ)": -0.01, "rev-vdW-DF2": -0.1, "RPBE": -0.16}, "agreement": "The slab's 3 methods with dispersion agree on the sign, and span 0.09 eV. RPBE, without dispersion, has the same sign as r²SCAN+rVV10."}, {"quantity": "segregation energy to the third atomic layer (under a dimer row)", "definition": "As for the value before, at this site.", "eV": {"r²SCAN+rVV10": 0.0, "HSE06-D3(BJ)": -0.08, "rev-vdW-DF2": 0.02, "RPBE": 0.03}, "agreement": "The slab's 3 methods with dispersion lie on both sides of zero, and span 0.10 eV."}, {"quantity": "segregation energy to the fourth atomic layer (between the dimer rows)", "definition": "As for the value before, at this site.", "eV": {"r²SCAN+rVV10": -0.01, "HSE06-D3(BJ)": 0.07, "rev-vdW-DF2": -0.05, "RPBE": -0.09}, "agreement": "The slab's 3 methods with dispersion disagree on the sign, and span 0.12 eV."}, {"quantity": "segregation energy to the fourth atomic layer (under a dimer row)", "definition": "As for the value before, at this site.", "eV": {"r²SCAN+rVV10": 0.06, "HSE06-D3(BJ)": -0.02, "rev-vdW-DF2": 0.14, "RPBE": 0.16}, "agreement": "The slab's 3 methods with dispersion lie on both sides of zero, and span 0.16 eV. RPBE, without dispersion, has the same sign as r²SCAN+rVV10."}, {"quantity": "segregation energy to the sixth atomic layer", "definition": "As for the value before, at this site.", "eV": {"r²SCAN+rVV10": -0.02, "HSE06-D3(BJ)": -0.03, "rev-vdW-DF2": 0.0, "RPBE": 0.01}, "agreement": "The slab's 3 methods with dispersion span 0.03 eV."}, {"quantity": "segregation energy to the top atomic layer, with that site's H gone to the gas as ½ H₂", "definition": "The energy of the slab with a bare Te atom in its top layer and of half a H₂ molecule, less that of the wholly covered slab with the Te atom in the ninth atomic layer.", "eV": {"r²SCAN+rVV10": -1.46, "HSE06-D3(BJ)": -1.41, "rev-vdW-DF2": -1.39, "RPBE": -1.54}, "agreement": "The slab's 3 methods with dispersion agree on the sign, and span 0.07 eV, or 5% of r²SCAN+rVV10's value. RPBE, without dispersion, has the same sign as r²SCAN+rVV10."}], "notes": ["HSE06-D3(BJ)'s values are less sure, since the program warned of the state “Te in the top atomic layer”, the state “Te in the third atomic layer (between the dimer rows)”, the state “Te in the third atomic layer (under a dimer row)”, the state “Te in the fourth atomic layer (under a dimer row)”, the state “Te in the sixth atomic layer”, the state “Te in the ninth atomic layer” and the state “Te in the top atomic layer, without that site's H” (gap may close)."], "states": {"about": "All of these are r²SCAN+rVV10's, unless a key names another method. An atom's number is its place in the cell, and a bonded neighbour is any atom within about 1.3 times the sum of the covalent radii, which at a saddle can be a mere contact. Bader's charges are left out where their basins were doubtful, and on a slab with covalent bonds between like atoms, where their signs can mislead. Löwdin's are on another scale, and are too positive by the electrons that their orbitals miss, as their mean shows. Atoms' moments are Hirshfeld's. A slab's gap and edges are those of the whole thin slab at its k-points, surface states and underside included, so they aren't the material's own. Those points omit Γ, so they can overstate even the slab's gap, and serve only to compare states. Where a molecule has no bound empty level, its LUMO is a state of its box. The dipole is the whole cell's, and is positive where its positive end is on top.", "each": [{"state": "Te in the top atomic layer", "formula": "Si₂₂₃H₄₈Te", "forms_relaxed_by_dft": 1, "bonded_neighbours_Å": {"Te11": "H271 1.68, Si12 2.65, Si23 2.70, Si27 2.70"}, "loewdin_charges_e": {"Te11": 0.51, "mean of all atoms": 0.04}, "gap_eV": {"r²SCAN+rVV10": 0.28, "HSE06-D3(BJ)": 0.44}, "band_edges_from_the_vacuum_eV": {"r²SCAN+rVV10": {"highest_filled": -3.95, "lowest_empty": -3.67}, "HSE06-D3(BJ)": {"highest_filled": -3.91, "lowest_empty": -3.48}}, "dipole_e_Å": 0.49, "positions_Å": "Te11 8.65 7.92 23.82; Si12 11.30 7.92 23.95; Si23 8.03 5.52 22.73; Si27 8.03 10.31 22.73; H271 8.24 7.93 25.45"}, {"state": "Te in the second atomic layer", "formula": "Si₂₂₃H₄₈Te", "forms_relaxed_by_dft": 2, "bonded_neighbours_Å": {"Te23": "Si39 2.66, Si11 2.74, Si7 2.75, Si38 2.81"}, "loewdin_charges_e": {"Te23": 0.27, "mean of all atoms": 0.04}, "gap_eV": {"r²SCAN+rVV10": 0.26, "HSE06-D3(BJ)": 0.44}, "band_edges_from_the_vacuum_eV": {"r²SCAN+rVV10": {"highest_filled": -4.15, "lowest_empty": -3.88}, "HSE06-D3(BJ)": {"highest_filled": -4.14, "lowest_empty": -3.7}}, "dipole_e_Å": 0.2, "positions_Å": "Si7 8.95 3.59 24.23; Si11 8.95 8.29 24.23; Te23 7.95 5.94 23.22; Si38 5.72 5.94 21.51; Si39 9.96 5.94 21.48"}, {"state": "Te in the third atomic layer (between the dimer rows)", "formula": "Si₂₂₃H₄₈Te", "forms_relaxed_by_dft": 2, "bonded_neighbours_Å": {"Te38": "Si22 2.73, Si23 2.73, Si54 2.74, Si58 2.74"}, "loewdin_charges_e": {"Te38": 0.29, "mean of all atoms": 0.04}, "gap_eV": {"r²SCAN+rVV10": 0.2, "HSE06-D3(BJ)": 0.31}, "band_edges_from_the_vacuum_eV": {"r²SCAN+rVV10": {"highest_filled": -4.03, "lowest_empty": -3.84}, "HSE06-D3(BJ)": {"highest_filled": -3.96, "lowest_empty": -3.65}}, "dipole_e_Å": 0.29, "positions_Å": "Si22 3.51 5.94 23.03; Si23 8.36 5.94 23.04; Te38 5.94 5.94 21.77; Si54 5.94 3.71 20.18; Si58 5.94 8.17 20.18"}, {"state": "Te in the third atomic layer (under a dimer row)", "formula": "Si₂₂₃H₄₈Te", "forms_relaxed_by_dft": 2, "bonded_neighbours_Å": {"Te39": "Si24 2.62, Si23 2.62, Si55 2.64, Si59 2.65"}, "loewdin_charges_e": {"Te39": 0.4, "mean of all atoms": 0.04}, "gap_eV": {"r²SCAN+rVV10": 0.24, "HSE06-D3(BJ)": 0.37}, "band_edges_from_the_vacuum_eV": {"r²SCAN+rVV10": {"highest_filled": -4.07, "lowest_empty": -3.83}, "HSE06-D3(BJ)": {"highest_filled": -4.01, "lowest_empty": -3.63}}, "dipole_e_Å": 0.31, "positions_Å": "Si23 7.94 5.94 22.97; Si24 11.85 5.94 22.97; Te39 9.90 5.94 21.22; Si55 9.90 3.61 19.97; Si59 9.90 8.27 19.97"}, {"state": "Te in the fourth atomic layer (between the dimer rows)", "formula": "Si₂₂₃H₄₈Te", "forms_relaxed_by_dft": 2, "bonded_neighbours_Å": {"Te58": "Si42 2.74, Si38 2.74, Si74 2.74, Si75 2.74"}, "loewdin_charges_e": {"Te58": 0.27, "mean of all atoms": 0.04}, "gap_eV": {"r²SCAN+rVV10": 0.09, "HSE06-D3(BJ)": 0.21}, "band_edges_from_the_vacuum_eV": {"HSE06-D3(BJ)": {"highest_filled": -3.9, "lowest_empty": -3.69}}, "dipole_e_Å": 0.32, "positions_Å": "Si38 5.94 5.66 21.90; Si42 5.94 10.17 21.90; Te58 5.94 7.92 20.35; Si74 3.75 7.92 18.70; Si75 8.13 7.92 18.70"}, {"state": "Te in the fourth atomic layer (under a dimer row)", "formula": "Si₂₂₃H₄₈Te", "forms_relaxed_by_dft": 2, "bonded_neighbours_Å": {"Te59": "Si43 2.61, Si39 2.61, Si75 2.64, Si76 2.64"}, "loewdin_charges_e": {"Te59": 0.38, "mean of all atoms": 0.04}, "moments_muB": {"cell": 0.0}, "gap_eV": {"r²SCAN+rVV10": 0.14, "HSE06-D3(BJ)": 0.26}, "band_edges_from_the_vacuum_eV": {"r²SCAN+rVV10": {"highest_filled": -4.07, "lowest_empty": -3.94}, "HSE06-D3(BJ)": {"highest_filled": -4.0, "lowest_empty": -3.74}}, "dipole_e_Å": 0.25, "positions_Å": "Si39 9.90 5.70 21.45; Si43 9.90 10.14 21.45; Te59 9.90 7.92 20.08; Si75 7.60 7.92 18.79; Si76 12.20 7.92 18.79"}, {"state": "Te in the sixth atomic layer", "formula": "Si₂₂₃H₄₈Te", "forms_relaxed_by_dft": 2, "bonded_neighbours_Å": {"Te87": "Si102 2.66, Si71 2.66, Si75 2.66, Si103 2.74"}, "loewdin_charges_e": {"Te87": 0.34, "mean of all atoms": 0.04}, "gap_eV": {"r²SCAN+rVV10": 0.1, "HSE06-D3(BJ)": 0.2}, "band_edges_from_the_vacuum_eV": {"HSE06-D3(BJ)": {"highest_filled": -3.96, "lowest_empty": -3.75}}, "dipole_e_Å": 0.23, "positions_Å": "Si71 7.86 3.75 19.03; Si75 7.86 8.13 19.03; Te87 7.86 5.94 17.51; Si102 5.64 5.94 16.05; Si103 10.21 5.94 16.11"}, {"state": "Te in the ninth atomic layer", "formula": "Si₂₂₃H₄₈Te", "forms_relaxed_by_dft": 2, "bonded_neighbours_Å": {"Te139": "Si151 2.68, Si155 2.68, Si122 2.68, Si123 2.72"}, "loewdin_charges_e": {"Te139": 0.32, "mean of all atoms": 0.04}, "gap_eV": {"r²SCAN+rVV10": 0.1, "HSE06-D3(BJ)": 0.2}, "band_edges_from_the_vacuum_eV": {"HSE06-D3(BJ)": {"highest_filled": -4.02, "lowest_empty": -3.81}}, "dipole_e_Å": 0.04, "positions_Å": "Si122 5.66 7.92 15.04; Si123 10.20 7.92 15.11; Te139 7.94 7.92 13.61; Si151 7.92 5.70 12.11; Si155 7.92 10.13 12.11"}, {"state": "Te in the top atomic layer, without that site's H", "formula": "Si₂₂₃H₄₇Te", "forms_relaxed_by_dft": 1, "bonded_neighbours_Å": {"Te11": "Si23 2.66, Si27 2.66, Si12 2.66"}, "loewdin_charges_e": {"Te11": 0.19, "mean of all atoms": 0.04}, "moments_muB": {"cell": 0.94}, "gap_eV": {"r²SCAN+rVV10": 0.05, "HSE06-D3(BJ)": 0.15}, "band_edges_from_the_vacuum_eV": {"HSE06-D3(BJ)": {"highest_filled": -3.76, "lowest_empty": -3.61}}, "dipole_e_Å": 0.43, "positions_Å": "Te11 8.58 7.92 24.30; Si12 11.22 7.92 23.98; Si23 8.05 5.81 22.77; Si27 8.05 10.03 22.77"}, {"state": "H₂ in the gas", "formula": "H₂", "bonded_neighbours_Å": {"H1": "H2 0.74"}, "loewdin_charges_e": {"H1": 0.04, "mean of all atoms": 0.04}, "homo_lumo_gap_eV": {"r²SCAN+rVV10": 10.91, "HSE06-D3(BJ)": 11.48}}]}, "run_times": ["r²SCAN+rVV10 relaxation in our DFT code, with the learned potential PET-MAD choosing the steps, 17 runs (272 atoms): 231 to 1,705 s each on 16 vCPUs (AMD EPYC, Intel Xeon).", "r²SCAN+rVV10 single point in our DFT code, with a search for lower electronic states, 15 runs (271 to 272 atoms): 478 to 2,964 s each on 16 vCPUs (AMD EPYC, AMD EPYC 9755, Intel Xeon).", "a run of our DFT code that needed more memory, 4 runs (271 to 272 atoms): 218 to 628 s each on 16 vCPUs (AMD EPYC, Intel Xeon).", "r²SCAN+rVV10 single point in our DFT code, with a search for lower electronic states, 3 runs (272 atoms): 289 to 442 s each on 32 vCPUs (AMD EPYC, Intel Xeon).", "r²SCAN+rVV10 relaxation in our DFT code, with the learned potential PET-MAD choosing the steps (271 atoms): 423 s on 32 vCPUs (AMD EPYC).", "r²SCAN+rVV10 relaxation of a molecule in our DFT code, with the learned potential PET-MAD choosing the steps (2 atoms): 15 s on 8 vCPUs (AMD EPYC).", "r²SCAN+rVV10 single point of a molecule in our DFT code, with a search for lower electronic states (2 atoms): 18 s on 8 vCPUs (AMD EPYC).", "rev-vdW-DF2 single point in our DFT code, with a search for lower electronic states, 9 runs (271 to 272 atoms): 182 to 1,362 s each on 16 vCPUs (AMD EPYC, AMD EPYC 9755, Intel Xeon).", "RPBE single point in our DFT code, with a search for lower electronic states, 9 runs (271 to 272 atoms): 140 to 1,927 s each on 16 vCPUs (AMD EPYC, AMD EPYC 9755, Intel Xeon).", "HSE06-D3(BJ) single point in our DFT code, with a search for lower electronic states, 9 runs (271 to 272 atoms): 38 to 51 s each on one H100.", "rev-vdW-DF2 single point of a molecule in our DFT code, with a search for lower electronic states (2 atoms): 9 s on 8 vCPUs (AMD EPYC).", "RPBE single point of a molecule in our DFT code, with a search for lower electronic states (2 atoms): 6 s on 8 vCPUs (AMD EPYC).", "HSE06-D3(BJ) single point of a molecule in our DFT code, with a search for lower electronic states (2 atoms): 9 s on 8 vCPUs (AMD EPYC).", "ωB97M-V single point of a molecule in our DFT code, with a search for lower electronic states (2 atoms): 22 s on 8 vCPUs (AMD EPYC)."]}